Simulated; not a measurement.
{"formula": "Sr2MnHfSe5", "space_group": "Cmc2_1", "property": "effective masses", "method": {"name": "r²SCAN+rVV10 without spin–orbit coupling or phonons, as the bare bands' conductivity masses, averaged over each edge's carriers at 300 K", "program": "The DFT code and BoltzTraP2 26.3.1", "known_error": "We have no test on magnets, whose masses depend strongly on the functional."}, "notes": ["A carrier's mass is the harmonic mean over directions.", "The distance to the next band is the least at one k-point, among the states within 0.1 eV of the edge.", "The masses are averaged over magnetic domains.", "The moments are held in their order, which a real crystal may have lost at 300 K. Another order, even of nearly the same energy, can halve or double a heavy mass.", "The remaining notes are on the crystal's structure and ground state.", "Without a U, the gap in r²SCAN+rVV10 of a compound with moments on an open d shell can be several times too narrow.", "r²SCAN+rVV10 can choose the wrong magnetic order, or give one to a crystal that really has none."], "structure": {"cell": {"a": 4.048, "b": 17.795, "c": 12.902}, "sites": [["Sr", "4a", 0, 0.1047, 0], ["Sr", "4a", 0, 0.1262, 0.364], ["Mn", "4a", 0, 0.4401, 0.2342], ["Hf", "4a", 0, 0.211, 0.6542], ["Se", "4a", 0, 0.0618, 0.6225], ["Se", "4a", 0, 0.2808, 0.0139], ["Se", "4a", 0, 0.3016, 0.297], ["Se", "4a", 0, 0.3574, 0.6757], ["Se", "4a", 0, 0.5015, 0.4028]], "relaxed_in": "r²SCAN+rVV10", "starting_structure": "a calculated one from the Alexandria database"}, "values": {"electron_mass_mₑ": 0.49, "electron_masses_by_direction_mₑ": {"along a": 0.2, "along c": 1.1, "along b": 5.1}, "electron_density_of_states_mass_mₑ": 0.9, "effective_density_of_conduction_states_at_300_K_per_cm3": 2.1e+19, "distance_to_the_next_conduction_band_of_its_spin_eV": 0.18, "hole_mass_mₑ": 1.9, "hole_masses_by_direction_mₑ": {"along c": 1.0, "along b": 2.1, "along a": 6.5}, "hole_density_of_states_mass_mₑ": 2.1, "effective_density_of_valence_states_at_300_K_per_cm3": 7.7e+19, "distance_to_the_next_valence_band_of_its_spin_eV": 0.03}, "ground_state": {"method": "r²SCAN+rVV10", "program": "dft", "energy_above_hull_meV_per_atom": 29, "magnetic_order": "antiferromagnetic"}, "notes_on_the_results": {"notes": ["The magnetic cell is twice as large as the crystal's primitive cell. That folds the bands, so the next band can be the same one, brought from another wavevector."]}, "run_times": {"this_property": ["r²SCAN+rVV10 single point with band energies, 9 runs (36 atoms, 48 k-points, spin-polarised): from 95 s (bands at 1 k-point) to 16 min (bands at 257 k-points) on 16 vCPUs (AMD EPYC), summing to 81 min.", "BoltzTraP2, band interpolation and Boltzmann transport (36 atoms, 16 bands, 674 irreducible k-points): 15 s on 4 vCPUs (AMD EPYC).", "Together these used 22 vCPU-hours."]}}